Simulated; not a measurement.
{"formula": "C2H8NO6P", "space_group": "P2_1/c", "property": "relaxed structure and formation energy", "method": {"name": "r²SCAN+rVV10", "program": "dft", "known_error": "On molecular and organic crystals with hydrogen in our tests, none with a Hubbard U, it put 14 formation energies 0.1 eV per atom below their measured enthalpies, and made volumes 5% too small, on average. Its competing phases and elements may have used any of our builds. Put on one zero, their energies agreed within 0.13 meV per atom in nine of ten, but about one magnetic run in fifty ended in another state."}, "notes": ["The hull is built from a list of measured and predicted phases of these elements, in the same method. Most of those were relaxed by a learned potential and then loosely by DFT, which in a few left the potential's cell as it was.", "The formation energy leaves out zero-point energy, which matters with so much hydrogen, and in our tests those of compounds rich in N–H bonds lay 0.06 to 0.19 eV per atom below their measured enthalpies.", "The cohesive energy is relative to free atoms, and not to free molecules.", "An organic compound can lie far above the hull and still keep, since its bonds change only over high barriers.", "The groups are judged by their atoms' distances, and leave out bonds to metals.", "A label such as C1 counts that element's sites, in the structure's order.", "The formation energy is relative to graphite, H₂ molecules, black P (measured enthalpies usually start from red P or else from white P, which lies higher), O₂ molecules and N₂ molecules.", "In a crystal of molecules, the gap in r²SCAN+rVV10 was typically 35 to 45% narrower than by G₀W₀ in our tests."], "structure": {"cell": {"a": 4.45, "b": 19.75, "c": 7.822, "beta": 109.32}, "sites": [["C", "4e", 0.0214, 0.1025, 0.1329], ["C", "4e", 0.0234, 0.0544, 0.2831], ["H", "4e", 0.114, 0.1028, 0.9107], ["H", "4e", 0.1389, 0.5131, 0.2798], ["H", "4e", 0.2501, 0.7047, 0.225], ["H", "4e", 0.2244, 0.7274, 0.5925], ["H", "4e", 0.262, 0.0331, 0.3439], ["H", "4e", 0.3497, 0.595, 0.821], ["H", "4e", 0.5105, 0.715, 0.1098], ["H", "4e", 0.4729, 0.2345, 0.7107], ["P", "4e", 0.1527, 0.1234, 0.5836], ["O", "4e", 0.0291, 0.632, 0.785], ["O", "4e", 0.0907, 0.9162, 0.5842], ["O", "4e", 0.1056, 0.6583, 0.3907], ["O", "4e", 0.1649, 0.0758, 0.0273], ["O", "4e", 0.2627, 0.1878, 0.5218], ["O", "4e", 0.4378, 0.0732, 0.6654], ["N", "4e", 0.378, 0.7392, 0.1785]], "relaxed_in": "r²SCAN+rVV10", "before_relaxation": {"source": "a measured one from the Crystallography Open Database", "space_group": "P2_1/c", "cell": {"a": 4.495, "b": 19.982, "c": 7.914, "beta": 107.72}, "sites": [["C", "4e", 0.0199, 0.104, 0.1277], ["C", "4e", 0.0391, 0.0576, 0.2812], ["H", "4e", 0.0872, 0.0946, 0.8967], ["H", "4e", 0.0939, 0.5213, 0.2658], ["H", "4e", 0.2508, 0.7112, 0.2151], ["H", "4e", 0.2564, 0.7326, 0.608], ["H", "4e", 0.2574, 0.0433, 0.3331], ["H", "4e", 0.4129, 0.5872, 0.838], ["H", "4e", 0.4869, 0.7225, 0.1135], ["H", "4e", 0.4935, 0.2345, 0.7257], ["P", "4e", 0.1547, 0.1244, 0.5789], ["O", "4e", 0.0313, 0.6306, 0.7922], ["O", "4e", 0.0776, 0.9129, 0.5878], ["O", "4e", 0.1046, 0.6585, 0.3926], ["O", "4e", 0.1524, 0.0768, 0.0183], ["O", "4e", 0.2667, 0.1889, 0.5238], ["O", "4e", 0.4308, 0.0744, 0.6545], ["N", "4e", 0.3744, 0.7405, 0.178]]}}, "values": {"formation_energy_eV_per_atom": -1.079, "energy_above_hull_meV_per_atom": 79, "cohesive_energy_eV_per_atom": 4.39, "band_gap_eV": 5.79, "gap_is_direct": true, "least_direct_gap_eV": 5.79, "density_g_per_cm3": 1.77, "volume_Å3_per_atom": 9.01, "magnetic_order": "none", "covalent_groups_of_non_metals_per_formula_unit": {"C2H4O6P": 1, "NH4": 1}, "dimensions_of_bonding": 0, "is_polar": false, "nearest_neighbours_Å": {"H–O": 1.01, "H–N": 1.02, "C–H": 1.09, "C–O": 1.22, "P–O": 1.5}, "neighbours": {"C1": "2 O at 1.22 and 1.31 Å (124° apart) and 1 C at 1.51 Å", "C2": "2 H at 1.09 Å (108° apart), 1 O at 1.42 Å and 1 C at 1.51 Å (O–C–C 114°)", "H1 and H6": "1 O at 1.01 to 1.02 Å, facing 1 O at 1.54 to 1.56 Å (O–H···O 166 to 175°)", "H2 and H5": "1 C at 1.09 Å", "H3": "1 N at 1.03 Å, facing 1 O at 1.87 Å (N–H···O 158°)", "H4": "1 N at 1.02 Å, facing 1 O at 2.02 Å (N–H···O 153°)", "H7 and H8": "1 N at 1.04 Å, facing 1 O at 1.73 to 1.75 Å (N–H···O 170 to 174°)", "P": "4 O at 1.50 to 1.60 Å", "O1 and O5": "1 P at 1.50 to 1.51 Å", "O2": "1 C at 1.42 Å and 1 P at 1.60 Å (C–O–P 119°)", "O3": "1 C at 1.22 Å", "O4": "1 H at 1.02 Å and 1 C at 1.31 Å", "O6": "1 H at 1.01 Å and 1 P at 1.57 Å", "N": "4 H (1 at 1.02, 1 at 1.03 and 2 at 1.04 Å)"}, "lowest_mixture_of_other_formulas": [{"formula": "NH4H2PO4", "space_group": "Fdd2", "share_of_atoms": 0.667, "formation_energy_eV_per_atom": -1.296, "structure_is_from": "the Materials Project"}, {"formula": "H2O", "space_group": "R-3", "share_of_atoms": 0.167, "formation_energy_eV_per_atom": -1.067, "structure_is_from": "the Materials Project"}, {"formula": "CO2", "space_group": "Pa-3", "share_of_atoms": 0.083, "formation_energy_eV_per_atom": -1.384, "structure_is_from": "the Materials Project"}, {"formula": "C", "share_of_atoms": 0.083}], "energy_above_that_mixture_meV_per_atom": 79}, "measured": ["Measured at 150 K: a = 4.495 Å, b = 19.982 Å, c = 7.914 Å and β = 107.72° (Lis, Acta Crystallographica C, 1996; COD 2005396). The relaxed volume is 4.2% smaller. In the measured cell, the relaxed fractional coordinates put every atom but H within 0.10 Å of its measured place, and every H within 0.32 Å. A measured place of H is often rough, above all where it was found with X-rays, which hardly see H and put it too near the atom that it is bonded to.", "Measured: volume 8.77 Å³/atom (diffraction)."], "notes_on_the_results": {"notes": ["DFT reaches this structure both by itself and after a learned potential has taken the relaxation's first steps. No distortion of lower symmetry was looked for, except any that an order of spins or orbitals brings, so the crystal may be unstable against one.", "The strongest bonds, judged by their lengths, form separate C₂H₄PO₆ and NH₄ groups, and the shortest contact between those is H–O at 1.54 Å. That joins two of one kind of part, and not parts of different kinds. Between atoms other than H it is O–O at 2.55 Å.", "No other structure of this formula was found to lie lower.", "No moments survive from a start with parallel spins.", "The band gap is direct, at the zone-boundary point k = (0.5, 0, 0). The conduction bands are as low at a point near k = (0.46, 0, −0.26), to within 0.01 eV. Here k is in the reciprocal axes of the conventional cell."]}, "run_times": {"relaxation_and_ground_state": ["The learned potential PET-MAD, first guess at the structure, which DFT may not use (72 atoms): 33 s on 4 vCPUs (AMD EPYC).", "r²SCAN+rVV10 single point, 2 runs (72 atoms, 18 k-points, spin-polarised): 19 to 41 s each on 16 vCPUs (Intel Xeon).", "r²SCAN+rVV10 relaxation, 4 runs (72 atoms): from 34 s (12 k-points, 7 steps) to 43 s (12 k-points, 10 steps) on 16 vCPUs (Intel Xeon), summing to 2.5 min.", "r²SCAN+rVV10 single point with band energies, 2 runs (72 atoms, 18 k-points): 53 s (bands at 33 k-points) and 61 s (bands at 53 k-points) on 16 vCPUs (Intel Xeon).", "Together these used 88 vCPU-minutes."]}}